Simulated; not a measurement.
{"property": "binding energies and charge levels of a defect pair", "host": "monoclinic HfO₂", "formula": "HfO2", "space_group": "P2_1/c", "defect": "Al on a site of Hf next to Sc on a site of Hf", "symbol": "Al_Hf–Sc_Hf", "method": "The defects' values and the gaps are calculated by DFT, and not measured. The main ones are the hybrid HSE06's, with PBE0's and r²SCAN's beside them where those were obtained. The program is the DFT code, a plane-wave PAW code, at 420 eV, with one mean-value k-point in each supercell. In every functional the cell is held at r²SCAN's lattice, and the host's sites and the distances between them are r²SCAN's. At each charge r²SCAN relaxed many starts in the small cell (sites, bonds made or broken, spins and random moves), and the best of those in the main cell. HSE06 then relaxed the best few at the charges that might be stable, with further starts where a carrier might settle on one atom. PBE0, whose gap is wider, relaxed HSE06's lowest states again. Charged cells have Kumagai and Oba's correction (Phys. Rev. B 89, 195205), by our own code, with the static permittivity. Band edges are the perfect crystal's in the same functional, a hybrid's from a coarse mesh plus r²SCAN's change to a fine one, and they aren't shifted to the measured gap. As a check of the size, r²SCAN's lowest structures were relaxed again in the large cell. There is no spin–orbit coupling, dispersion term or vibrational energy. Each run's spin is collinear and fixed. Open shells with no net spin were tried only on dangling bonds in a covalent crystal, or where some moments had turned over by themselves. Holes on separate anions were mostly tried only with parallel spins, so their net spin is undecided.", "known_error": "Against 60 measured levels of pairs, most of them in Si and none a deep one in an oxide, this method's HSE06 missed by 0.09 eV on average and by at most 0.42, so close levels or spins may be in the wrong order, and 14 of the 60 came out metastable or at or beyond a band's edge. Against 18 measured binding energies HSE06 missed by 0.21 eV on average and by at most 0.74, nearly always binding too strongly. Other functionals' values weren't checked against measurements. Levels in wide-gap oxides and nitrides are probably less sure, since they move with the share of exact exchange. The large cell moved about 95% of r²SCAN's levels and bindings by 0.09 eV or less, though it tends to move a layered host's further. Searching 61 defects again, with three times the random moves, found a lower state in HSE06 for 5 of them, by 0.2 to 0.5 eV, and at 7 of 183 stable charges.", "definitions": "The two parts are nearest neighbours of their kinds of site, and an interstitial lies beside its partner or on an atom beside it. A binding energy is the separate parts' energy less the pair's, so it's positive where they attract. At a fixed charge the parts share it in the cheapest way that their counted states allow, which may leave a hole (h⁺) or an electron (e⁻) to the crystal. At a given Fermi level each has its own stable charge, and electrons come and go at that level. A neutral defect is the lowest of its neutral state and its charged ones with their carriers given to the crystal, at the band's edge or self-trapped. Each charge has the lowest sites, shape and spin that were found for it, so a level may join states on unlike sites. Levels are thermodynamic. Stable charges, structures and unlabelled values are HSE06's. A level at or just beyond an edge is of a localised state, and may lie inside the real gap, above all where HSE06's is too narrow. Another functional's values are for the same charges, from its own valence band, and may lie outside its own gap. They're left out where no such state was obtained in it, or its lowest isn't counted. A state isn't counted if a carrier has over 30% of its weight spread on the far half of the atoms, so shallow, hydrogen-like levels are missing, and such a donor or acceptor shows as charged across the gap. Nor is one in which the host breaks down at an extreme charge, by joining its anions with more holes than the parts bring or by further atoms leaving their sites, though most that have a milder charge's shape do count, as do most pairs with v_O at +2. Such states weren't searched in full. A state's energy is its cell's less the perfect cell's, with its electrons exchanged at the valence band's top and no reservoir for its atoms. Its nearest atoms are in Å from its middle. An atom's moment is the spin in its share of the cell, which can be a neighbour's dangling bond's. A small v is a vacancy.", "notes_with_values_in_HSE06_unless_they_name_another_method": ["Some of these results are doubtful; see the notes after them."], "band_gap_eV": {"HSE06": 5.69, "PBE0": 6.45, "r2SCAN": 4.59}, "binding_energies": {"at_fixed_charge": [{"reaction": "Al_Hf(0) + Sc_Hf(0) → Al_Hf–Sc_Hf(0)", "doubt": "Undecided, since in HSE06 it would move by -0.9 eV with the rearranged states that aren't counted.", "binding_eV": {"HSE06": 1.64, "PBE0": 1.63}}, {"reaction": "Al_Hf(-1) + Sc_Hf(-1) → Al_Hf–Sc_Hf(-2)", "binding_eV": {"HSE06": -0.1, "PBE0": -0.1, "r2SCAN": -0.1, "r2SCAN_in_the_large_cell": -0.12}}], "by_fermi_level_in_HSE06": [{"fermi_level": "the host's own trapped hole's", "reaction": "Al_Hf(+1) + Sc_Hf(+1) + 2 e⁻ → Al_Hf–Sc_Hf(0)", "doubt": "Undecided, since in HSE06 it would move by -1.3 eV with the rearranged states that aren't counted.", "binding_eV": {"HSE06": 1.1}}, {"fermi_level": "mid-gap", "reaction": "Al_Hf(-1) + Sc_Hf(-1) → Al_Hf–Sc_Hf(-2)", "binding_eV": {"HSE06": -0.1}}, {"fermi_level": "the conduction band's bottom", "reaction": "Al_Hf(-1) + Sc_Hf(-1) → Al_Hf–Sc_Hf(-2)", "binding_eV": {"HSE06": -0.1}}], "between_neutral_defects_in_HSE06": {"binding_eV": {"HSE06": 1.64}, "with_their_carriers_in_the_crystal": []}, "further_apart_in_r2SCAN": {"charge": -2, "about": "Some pairings beyond nearest neighbours, on the nearest pair's kinds of site, each relaxed once at its spin, with no search. A negative energy means that it's bound more strongly.", "pairings": [{"sites_apart_Å": 4.54, "energy_above_the_nearest_pair_eV": {"r2SCAN": 0.03}}]}}, "stable_charges_in_HSE06": [0, -2], "charge_transition_levels": [{"transition": "(0/-2)", "above_valence_band_eV": {"HSE06": 1.57, "PBE0": 1.95, "r2SCAN": 0.72, "r2SCAN_in_the_large_cell": 0.73}, "below_conduction_band_in_HSE06_eV": 4.12}], "levels_of_metastable_charges_between": [{"transition": "(0/-1)", "above_valence_band_eV": {"HSE06": 1.9, "r2SCAN": 0.9}, "below_conduction_band_in_HSE06_eV": 3.78}, {"transition": "(-1/-2)", "above_valence_band_eV": {"HSE06": 1.23, "r2SCAN": 0.55}, "below_conduction_band_in_HSE06_eV": 4.45}], "parts_alone": {"Al_Hf": {"stable_charges_in_HSE06": [1, 0, -1], "charge_transition_levels": [{"transition": "(+1/0)", "above_valence_band_eV": {"HSE06": 0.48, "PBE0": 0.86}, "below_conduction_band_in_HSE06_eV": 5.21}, {"transition": "(0/-1)", "above_valence_band_eV": {"HSE06": 0.84, "PBE0": 1.22, "r2SCAN": 0.19, "r2SCAN_in_the_large_cell": 0.19}, "below_conduction_band_in_HSE06_eV": 4.85}]}, "Sc_Hf": {"stable_charges_in_HSE06": [1, 0, -1], "charge_transition_levels": [{"transition": "(+1/0)", "above_valence_band_eV": {"HSE06": 0.27, "PBE0": 0.65}, "below_conduction_band_in_HSE06_eV": 5.42}, {"transition": "(0/-1)", "above_valence_band_eV": {"HSE06": 0.56, "PBE0": 0.94}, "below_conduction_band_in_HSE06_eV": 5.13}]}}, "states": [{"method": "HSE06", "charge": 0, "stable_for_fermi_levels_eV": [0.0, 1.57], "net_spin_μB": 0, "structure": "One O lies between the sites, with 1 O at 1.45 Å, 1 Al at 1.89 Å and 2 Hf at 2.19 to 2.83 Å. One Al lies 0.47 Å from a 7-fold site of Hf, with 5 O at 1.79 to 1.99 Å. One Sc lies on a 7-fold site of Hf, with 6 O at 2.04 to 2.24 Å. A 3-fold site of O is empty, 1.16 Å from the O, 2.42 Å from the Al and 2.25 Å from the Sc.", "energy_eV": {"HSE06": 28776.453}, "of_which_Kumagai_Oba_correction_eV": 0, "nearest_atoms": ["O -0.99 -0.13 -0.47", "Al -1.06 -1.62 0.69", "Sc 1.97 1.46 0.04", "O -2.22 -0.07 -1.23", "O 0.59 -2.31 0.70", "O -2.14 -2.76 1.65", "O -0.41 -0.60 2.16", "O -1.78 -2.61 -0.89", "O 0.61 2.80 0.75", "O 3.41 2.53 -0.98", "O 2.44 -0.09 1.42", "O 1.04 1.98 -1.79", "O 2.98 2.45 1.66", "Hf -0.64 1.03 -2.29", "O 2.88 -0.18 -1.19", "O -2.80 -0.09 1.48", "O -1.73 2.49 -0.98", "O 0.52 -0.53 -2.88", "Hf -3.32 1.39 0.08"], "next_state_found": {"method": "HSE06", "higher_by_eV": {"HSE06": 0.36}, "net_spin_μB": 0, "structure": "One O lies between the sites, with 1 O at 1.45 Å, 1 Al at 1.83 Å and 1 Hf at 2.14 Å. One Al lies 0.50 Å from a 7-fold site of Hf, with 5 O at 1.83 to 1.88 Å. One Sc lies on a 7-fold site of Hf, with 6 O at 2.03 to 2.21 Å. A 3-fold site of O is empty, 1.24 Å from the O, 2.45 Å from the Al and 2.26 Å from the Sc."}}, {"method": "HSE06", "charge": -1, "stable_for_fermi_levels_eV": null, "net_spin_μB": 1, "structure": "One Al lies 0.35 Å from a 7-fold site of Hf, with 6 O at 1.84 to 2.17 Å. One Sc lies on a 7-fold site of Hf, with 7 O at 2.03 to 2.76 Å. Those two atoms are 4.16 Å apart. Its largest moments, in μB, are 0.63 on O and 0.35 on O.", "energy_eV": {"HSE06": 28778.358}, "of_which_Kumagai_Oba_correction_eV": 0.427}, {"method": "HSE06", "charge": -2, "stable_for_fermi_levels_eV": [1.57, 5.69], "net_spin_μB": 0, "structure": "One Al lies on a 7-fold site of Hf, with 6 O at 1.86 to 2.15 Å. One Sc lies on a 7-fold site of Hf, with 7 O at 2.04 to 2.51 Å. Those two atoms are 4.04 Å apart.", "energy_eV": {"HSE06": 28779.59}, "of_which_Kumagai_Oba_correction_eV": 1.027, "nearest_atoms": ["Al 0.17 -1.46 -1.38", "Sc -0.17 1.46 1.38", "O -1.38 -0.44 -1.53", "O -0.45 -2.16 -3.08", "O -0.76 -2.93 -0.52", "O 0.97 -0.34 0.06", "O -1.89 0.39 1.10", "O -1.30 3.00 2.14", "O 1.77 -2.57 -2.09", "O -0.89 2.15 -0.50", "O 1.33 0.01 -2.45", "O 0.54 0.00 2.80", "O 1.44 2.56 0.40", "O 1.04 2.56 3.07", "O 1.61 -2.79 0.63"], "next_state_found": {"method": "HSE06", "higher_by_eV": {"HSE06": 0.02}, "net_spin_μB": 0, "structure": "One Al lies on a 7-fold site of Hf, with 6 O at 1.85 to 2.15 Å. One Sc lies on a 7-fold site of Hf, with 7 O at 2.05 to 2.43 Å. Those two atoms are 3.71 Å apart."}}], "search": {"charges_tried": [-4, -3, -2, -1, 0, 1, 2], "r2SCAN_relaxations_in_the_small_cell": 446, "r2SCAN_relaxations_in_the_main_cell": 39, "HSE06_relaxations": 32}, "host_crystal": {"lattice": "relaxed in r²SCAN", "primitive_cell_Å": ["5.1140 0.0000 -0.0063", "0.0000 5.1815 0.0000", "-0.8642 0.0000 5.2243"], "atoms_Å": ["Hf 0.8923 0.2168 1.5230", "Hf 3.3574 4.9648 3.6950", "Hf 3.7896 2.8075 1.0828", "Hf 0.4602 2.3740 4.1351", "O -0.1845 3.8465 2.7241", "O 4.4343 1.3350 2.4938", "O 4.0022 1.2557 5.1060", "O 0.2476 3.9258 0.1120", "O 1.6318 0.8613 3.4243", "O 2.6180 4.3202 1.7937", "O 2.1859 3.4521 4.4058", "O 2.0639 1.7294 0.8121"], "static_permittivity_in_r2SCAN_xx_yy_zz": [19.8, 18.3, 15.0], "supercells": {"small": {"atoms": 96, "nearest_image_Å": 10.6}, "main": {"atoms": 144, "nearest_image_Å": 12.4, "matrix": [[-1, 2, -1], [1, 2, 1], [2, -1, -1]], "k_point": [0.23, -0.23, -0.208]}, "large": {"atoms": 288, "nearest_image_Å": 15.9}}}, "notes_on_the_results": {"notes_with_values_in_HSE06_unless_they_name_another_method": ["Al_Hf–Sc_Hf(0) has more of the host's atoms off their sites than at -2, so its further carriers may be held by the rearranged host as much as by the defect.", "Al_Hf–Sc_Hf(+1) has a state in which atoms of the host have joined or left their sites to take the further holes, which isn't counted. It would lie under the less positive charges for a Fermi level below 0.61 eV.", "Al_Hf–Sc_Hf(+2) has a state in which atoms of the host have joined or left their sites to take the further holes, which isn't counted. It would lie under the less positive charges for a Fermi level below 0.71 eV.", "Al_Hf(+1) has a state in which atoms of the host have joined or left their sites to take the further holes, which isn't counted. It would lie under the less positive charges for a Fermi level below 1.15 eV. The state that is given lies 0.98 eV above it.", "Al_Hf(+2) has a state in which atoms of the host have joined or left their sites to take the further holes, which isn't counted. It would lie under the less positive charges for a Fermi level below 0.94 eV.", "Sc_Hf(+1) has a state in which atoms of the host have joined or left their sites to take the further holes, which isn't counted. It would lie under the less positive charges for a Fermi level below 0.90 eV. The state that is given lies 0.98 eV above it.", "Sc_Hf(+2) has a state in which atoms of the host have joined or left their sites to take the further holes, which isn't counted. It would lie under the less positive charges for a Fermi level below 0.68 eV.", "In HSE06 the host traps a hole by itself, 0.10 eV from the band's edge, so a further one that a defect holds no more than 0.05 eV deeper isn't counted."]}, "run_times": ["search of many r²SCAN relaxations, four at a time, in the small cell, 9 runs (96 atoms): 1,711 to 4,382 s each on 16 vCPUs (AMD EPYC).", "r²SCAN relaxation, in the main cell, 41 runs: 79 to 598 s each on 8 vCPUs (AMD EPYC, Intel Xeon).", "HSE06 band edges, in the primitive cell (12 atoms): 17 s on 32 vCPUs (AMD EPYC).", "r²SCAN band edges, in the primitive cell, 2 runs (12 atoms): 8 to 42 s each on 32 vCPUs (AMD EPYC).", "HSE06 relaxation, in the main cell, 33 runs: 7 to 41 s each on one H100.", "r²SCAN relaxation, in the large cell: 94 s on 32 vCPUs (AMD EPYC).", "r²SCAN relaxation, in the large cell, 2 runs: 7 to 9 s each on one H100.", "PBE0 relaxation, in the main cell, 3 runs: 7 s each on one H100.", "PBE0 band edges, in the primitive cell (12 atoms): 15 s on 32 vCPUs (AMD EPYC)."]}